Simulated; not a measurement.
{"formula": "LaOF", "space_group": "P4/nmm", "property": "refractive index and optical absorption", "method": {"name": "r²SCAN by independent particles, moved to HSE06's gap, without excitons, local fields, phonons or spin–orbit coupling", "program": "dft", "known_error": "In our tests on 54 crystals with direct gaps over 1.2 eV, it missed the refractive index measured below the gap by 3% on average, while Abbe numbers were about a quarter too high, and absorption near the edge was often only half the measured."}, "notes": ["r²SCAN misplaces the f levels of La, so the transitions from or to them are unreliable.", "The onsets share the error of HSE06's gap. In our tests on 19 crystals other than halides to which it gave over 6 eV, HSE06 missed the measured gap, mostly an edge of absorption, by 0.65 eV on average, and was usually too narrow.", "Coordinates of k are in the reciprocal axes of the conventional cell.", "The remaining notes are on the crystal's structure and ground state.", "The gap in r²SCAN is typically 20 to 30% too narrow, by our tests."], "structure": {"origin_choice": 2, "cell": {"a": 4.077, "c": 5.826}, "sites": [["La", "2c", 0.25, 0.25, 0.2156], ["O", "2a", 0.75, 0.25, 0], ["F", "2b", 0.75, 0.25, 0.5]], "relaxed_in": "r²SCAN", "starting_structure": "a guess, made by putting other elements into another crystal's structure, and relaxing or resizing it with learned potentials"}, "values": {"refractive_index_at_long_wavelengths": 1.8, "electronic_permittivity": 3.24, "refractive_index_at_589_nm": 1.82, "refractive_index_at_589_nm_by_polarisation": {"across c": 1.84, "along c": 1.79}, "birefringence_at_long_wavelengths": 0.043, "birefringence_at_589_nm": 0.046, "abbe_number": 52, "onset_of_direct_absorption_at_1_per_μm_eV": 6.64, "onset_above_band_gap_eV": 0.27, "onset_of_direct_absorption_at_10_per_μm_eV": 6.78, "direct_absorption_at_589_nm_per_μm": 0, "efficiency_of_an_ideal_solar_cell_0.5_μm_thick_by_direct_absorption_percent": 0.0}, "ground_state": {"method": "r²SCAN", "program": "dft", "energy_above_hull_meV_per_atom": 0, "magnetic_order": "none"}, "notes_on_the_results": {"notes": ["Every transition is moved up by 1.32 eV, which makes the least direct gap 6.46 eV, as in HSE06. The band gap in HSE06 is 6.36 eV, and without phonons nothing is absorbed between the two.", "The transition across r²SCAN's least direct gap, at a point near k = (0.35, 0.35, 0.5), is forbidden or nearly so: its Kane energy 2|p|²/m is under 0.01 eV. No transition at that point up to 3.0 eV higher has a mean Kane energy of 1 eV.", "The polarisations' onsets lie close together: their spread, from where one reaches 1 per μm to where all do, is 0.07 eV.", "Up to 13 eV, the mean ε₂, smoothed by 0.1 eV, has peaks of 3.6 at 8.0 eV, 4.8 at 10.0 eV, 5.4 at 11.3 eV and 6.2 at 12.1 eV.", "The remaining notes are on the crystal's structure and ground state.", "The crystal's relaxation began in space group P2_1/c with 12 atoms in the primitive cell, and ended within 0.03 Å of the higher symmetry of space group P4/nmm."]}, "run_times": {"this_property": ["HSE06 single point with band energies (6 atoms, 64 k-points, bands at 4 k-points): 7 s on 16 vCPUs (AMD EPYC).", "r²SCAN single point with independent-particle optics (6 atoms, 245 k-points, 69 bands, k·p interpolation between the k-points): 23 s on 4 vCPUs (AMD EPYC).", "r²SCAN single point with independent-particle optics (6 atoms, 245 k-points, 1 k-point for the optics, 37 empty bands): 7 s on 4 vCPUs (AMD EPYC).", "Together these used 3.9 vCPU-minutes."]}}